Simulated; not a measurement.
{"formula": "Sc6AsP3S2", "space_group": "C2/m", "property": "electric field gradients and quadrupole couplings", "method": {"name": "r²SCAN", "program": "dft", "known_error": "In our tests on 74 crystals, 83 quadrupole couplings of various elements lay typically 10% from the measured ones, and within 25% four times in five, though small ones can be far off."}, "notes": ["The gradients are for atoms at rest. Vzz is the tensor's principal value of largest size. A coupling is the size of eQVzz/h, for the isotope's tabulated quadrupole moment Q (Stone, IAEA, INDC(NDS)-0833, 2021). A site's number counts its element's sites in the structure's order."], "caution": "Some of these results are doubtful; see the notes after them.", "structure": {"cell": {"a": 16.389, "b": 3.752, "c": 7.523, "beta": 103.48}, "sites": [["Sc", "4i", 0.1646, 0, 0.5891], ["Sc", "4i", 0.169, 0, 0.0787], ["Sc", "4i", 0.4987, 0, 0.2549], ["As", "2a", 0, 0, 0], ["P", "2c", 0, 0, 0.5], ["P", "4i", 0.3329, 0, 0.1675], ["S", "4i", 0.3318, 0, 0.6638]], "relaxed_in": "r²SCAN", "starting_structure": "a calculated one from the Alexandria database"}, "values": {"sites": {"Sc1": {"Vzz_1e21_V_per_m2": 0.19, "asymmetry": 0.41, "isotope": "45Sc", "quadrupole_coupling_size_MHz": 1.01, "highest_NQR_line_MHz": 0.214}, "Sc2": {"Vzz_1e21_V_per_m2": -1.77, "asymmetry": 0.11, "isotope": "45Sc", "quadrupole_coupling_size_MHz": 9.44, "highest_NQR_line_MHz": 2.02}, "Sc3": {"Vzz_1e21_V_per_m2": 1.86, "asymmetry": 0.0, "isotope": "45Sc", "quadrupole_coupling_size_MHz": 9.91, "highest_NQR_line_MHz": 2.12}, "As": {"Vzz_1e21_V_per_m2": 0.69, "asymmetry": 0.24, "Vzz_axis": "towards a neighbouring Sc", "isotope": "75As", "quadrupole_coupling_size_MHz": 5.16, "highest_NQR_line_MHz": 2.61}, "P1": {"Vzz_1e21_V_per_m2": -0.19, "asymmetry": 0.24}, "P2": {"Vzz_1e21_V_per_m2": null}, "S": {"Vzz_1e21_V_per_m2": -0.32, "asymmetry": 0.78, "isotope": "33S", "quadrupole_coupling_size_MHz": 0.538, "highest_NQR_line_MHz": 0.295}}}, "ground_state": {"method": "r²SCAN", "program": "dft", "energy_above_hull_meV_per_atom": 5, "magnetic_order": "none"}, "notes_on_the_results": {"notes": ["In 10²¹ V/m², Vzz comes out as −0.09 (asymmetry 0.53) at P2. That isn't given as a value, since it changes much with the k-points.", "At As, a coarser mesh of k-points changes the gradient by 9%.", "By Löwdin's projections, As's p orbital along the axis of Vzz holds 1.39 electrons, and the two across it 1.39 each on average. These counts move charge from anions to cations, so they compare only between sites with like neighbours, and to about 0.03 electron. In our tests an imbalance of under 0.2 electron followed the gradient poorly.", "At Sc1, Sc2, Sc3, P1 and S, a coarser mesh of k-points may change the gradient by up to a quarter, or by 0.04 × 10²¹ V/m² where it is small."]}, "run_times": {"this_property": ["r²SCAN single point with electric field gradients, 2 runs (12 atoms): 14 s (450 k-points) and 19 s (972 k-points) on 16 vCPUs (AMD EPYC).", "r²SCAN single point (12 atoms, 450 k-points): 16 s on 16 vCPUs (AMD EPYC).", "Together these used 13 vCPU-minutes."]}}